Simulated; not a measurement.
{"formula": "V2O4(SO4)", "space_group": "Pnma", "property": "spin–orbit splittings at the band edges", "method": {"name": "r²SCAN with spin–orbit coupling", "program": "dft", "known_error": "In our tests on 11 semiconductors with no atom heavier than tellurium, r²SCAN's split-off energies were typically 5% under the measured ones (in Carrier and Wei, arXiv:cond-mat/0403409), while its gaps are usually too narrow, and its spin splittings have had only one test against measurement (Sakano et al., arXiv:1205.3005)."}, "notes": ["The bands, and so the gap, were made self-consistent with spin–orbit coupling, with no atom moved.", "The crystal has an inversion, which with time reversal keeps every level twofold, so no band's spins are split.", "The remaining notes are on the crystal's structure and ground state.", "The gap in r²SCAN+rVV10 is typically 20 to 30% too narrow, by our tests."], "caution": "The crystal's structure or ground state is in some doubt; see the notes after the results.", "values": {"r²SCAN_gap_without_the_coupling_eV": 1.38, "r²SCAN_gap_with_the_coupling_eV": 1.38, "valence_top_at": "Γ", "conduction_bottom_at": "Γ", "valence_spin_splitting_meV": 0, "valence_spin_splitting_coefficient_α_eV_Å": 0, "conduction_spin_splitting_meV": 0, "conduction_spin_splitting_coefficient_α_eV_Å": 0}, "structure": {"cell": {"a": 5.312, "b": 12.616, "c": 8.699}, "sites": [["V", "8d", 0.1661, 0.0442, 0.1196], ["S", "4c", 0.454, 0.25, 0.003], ["O", "4c", 0.0921, 0.25, 0.3549], ["O", "4c", 0.5824, 0.25, 0.8599], ["O", "8d", 0.0687, 0.5358, 0.7322], ["O", "8d", 0.2371, 0.6564, 0.5023], ["O", "8d", 0.1753, 0.5634, 0.0186]], "relaxed_in": "r²SCAN+rVV10", "starting_structure": "a calculated one from the Alexandria database"}, "ground_state": {"method": "r²SCAN+rVV10", "program": "dft", "energy_above_hull_meV_per_atom": 84, "magnetic_order": "none"}, "notes_on_the_results": {"notes": ["Without the coupling, neither edge is a threefold level that lies clear of the other bands, so no split-off energy is given.", "The remaining notes are on the crystal's structure and ground state.", "The crystal's relaxation moved far from the starting structure.", "The crystal's strongest bonds, judged by their lengths, formed chains before its relaxation, and now form a three-dimensional network."]}, "run_times": {"this_property": ["r²SCAN single point (44 atoms, 24 k-points): 20 s on 4 vCPUs (AMD EPYC).", "r²SCAN single point (44 atoms, 60 k-points): 15 s on 16 vCPUs (AMD EPYC).", "r²SCAN single point with band energies, 2 runs (44 atoms, 24 k-points): 10 s (bands at 4 k-points) and 18 s (bands at 42 k-points) on 16 vCPUs (AMD EPYC).", "r²SCAN+SOC single point with band energies (44 atoms, 24 k-points, with a search for the band edges over many further k-points): 34 s on 16 vCPUs (AMD EPYC).", "Together these used 22 vCPU-minutes."]}}